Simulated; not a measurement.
{"formula": "MnRh2TeO8", "space_group": "P2/m", "property": "band gap", "method": {"name": "HSE06, without phonons or spin–orbit coupling", "program": "dft", "known_error": "In our tests HSE06 and r²SCAN disagreed on which magnets are half-metals, as on Co₂MnSi and Co₂FeSi, and we have no test of one spin's gap against measurement."}, "notes": ["HSE06 exaggerates a metal's splitting of the spins, and can make a half-metal of one that really has no such gap, or no moments.", "The calculation keeps the crystal's symmetry, so it could miss a gap that needs orbitals or charges to order, or atoms to pair.", "Spin–orbit coupling, which is left out, can open a gap in a partly filled 4d or 5d shell.", "An atomic sphere holds only a third to three quarters of a 4d or 5d ion's spin.", "The remaining notes are on the crystal's structure and ground state.", "r²SCAN+U can choose the wrong magnetic order, or give one to a crystal that really has none."], "caution": "The crystal's structure or ground state is in some doubt; see the notes after the results.", "values": {"band_gap_eV": 0.0, "gap_of_one_spin_eV": 1.4, "sizes_of_the_largest_moments_within_atomic_spheres_μB": {"Mn": 3.27, "O": 0.16, "Rh": 0.16}}, "structure": {"cell": {"a": 4.478, "b": 6.205, "c": 4.593, "beta": 91.01}, "sites": [["Mn", "1a", 0, 0, 0], ["Rh", "2l", 0.5, 0.2461, 0.5], ["Te", "1b", 0, 0.5, 0], ["O", "2m", 0.2802, 0, 0.3251], ["O", "2n", 0.2787, 0.5, 0.3257], ["O", "4o", 0.2113, 0.2582, 0.8291]], "relaxed_in": "r²SCAN+U (U = 1.7 eV on Mn)", "starting_structure": "a calculated one from the Alexandria database"}, "ground_state": {"method": "r²SCAN+U", "program": "dft", "energy_above_hull_meV_per_atom": 38, "band_gap_eV": 0.0, "band_gap_with_spin_orbit_eV": 0.0, "magnetic_order": "ferromagnetic", "kind_of_order_is_decided_in_this_method": false}, "notes_on_the_results": {"notes": ["It is a half-metal in HSE06: the minority spin has a gap of 1.40 eV, with the Fermi level about 0.4 eV above the gap's lower edge.", "In r²SCAN+U it is a half-metal too.", "The remaining notes are on the crystal's structure and ground state.", "The crystal comes out as a metal with its U, which suits insulators: a U favours moments, and an order of charges or orbitals that would open a gap can be missed."]}, "run_times": {"this_property": ["HSE06 single point with band energies, 2 runs (12 atoms, 108 k-points, bands at 13 k-points, spin-polarised): 11 to 12 min each on 16 vCPUs (AMD EPYC).", "PBEsol+U single point, 2 runs (12 atoms, 24 k-points, spin-polarised): 8 to 9 s each on 4 vCPUs (AMD EPYC).", "PBEsol+U search for the lowest filling of the orbitals (12 atoms, 24 k-points, spin-polarised, light settings): 8 s on 4 vCPUs (AMD EPYC).", "Together these used 6.2 vCPU-hours."]}}